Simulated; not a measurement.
{"formula": "Sr3Pd2Al9", "space_group": "Immm", "property": "Bader charges", "method": {"name": "r²SCAN, with Bader's analysis of the density", "program": "our DFT code", "known_error": "In our tests on over 100 crystals, our DFT code's and VASP's mean charges of an element differed by 0.01 e in the median, and by about 0.3 e at most, in perchlorates, where our DFT code's match a calculation with all the electrons."}, "notes": ["Sites are numbered by element in the order of the structure's list, and are given only where an element's atoms differ by 0.05 e or more.", "A Bader charge is not an oxidation state: in a salt it's usually smaller, and in an alloy it also counts how the atoms share the space.", "Our own script averages the atoms' charges, and gives any maximum of the density on a bond between two like atoms of a non-metal or metalloid to those atoms.", "Electrons between the atoms, as in an electride, count as an atom's unless the density has a maximum there."], "structure": {"cell": {"a": 4.453, "b": 10.328, "c": 12.844}, "sites": [["Sr", "2a", 0, 0, 0], ["Sr", "4i", 0, 0, 0.3085], ["Pd", "4h", 0, 0.2185, 0.5], ["Al", "2d", 0.5, 0, 0.5], ["Al", "8l", 0, 0.283, 0.1174], ["Al", "8l", 0, 0.3507, 0.3303]], "relaxed_in": "r²SCAN", "starting_structure": "a calculated one from the Alexandria database"}, "values": {"mean_charges_e": {"Sr": 1.28, "Pd": -2.13, "Al": 0.05}, "charges_of_unlike_sites_e": {"Al1": -0.21, "Al2": 0.21, "Al3": -0.06}, "mean_basin_volumes_Å3": {"Sr": 18.7, "Pd": 29.0, "Al": 20.1}}, "ground_state": {"method": "r²SCAN", "program": "our DFT code", "energy_above_hull_meV_per_atom": 67, "magnetic_order": "none"}, "run_times": {"this_property": ["Our DFT code, r²SCAN single point with Bader charges (14 atoms, 288 k-points): 11 s on 16 vCPUs (AMD EPYC)."]}}